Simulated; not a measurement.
{"material": "amorphous SiO₂/largely crystalline HfO₂ with an oxide layer of 50% In and 50% Nb", "family": "dipole layers between amorphous silica and largely crystalline hafnia", "design": {"dopant": "Nb", "codopant": "In", "share": 50}, "added_cations_1e14_per_cm2": {"In": 3.63, "Nb": 3.63}, "method": "Learned potentials made this structure. NEP89 quenched the two films, and PET-MAD relaxed them, and then, with every mass set to 25 u, melted the middle of the stack at 5000 K, held it at 3200 K for 4.5 ps, cooled it to 1400 K in 9 ps and then to 100 K, and relaxed it. r²SCAN at 500 eV (PAW, Γ point, dipole correction) then relaxed it for up to 12 steps, towards 0.12 eV/Å. Atoms tagged 0 stayed where the potentials put them, and those tagged 2 moved as one body. The undoped stacks' and crystalline oxides' values were calculated beforehand in the DFT code, with the same PAW files. A threshold shift is the vacuum step of a blank, which is the same stack with a layer of HfO₂, less this stack's.", "check_against_measurements": "This method missed its check: for six elements, differences between mean shifts were 0.32 V off, where 0.25 was allowed and predicting no change gives 0.44. That supports a large change's direction, and not its size. The other quantities are unchecked. No measured shift was compared for In. No measured shift was compared for Nb.", "limits": "There is no silicon channel, gate metal or fixed charge, and the layer was put at the interface by hand. The potentials have no explicit long-range electrostatics. PET-MAD's energies favour large dipoles more than r²SCAN's do, so it probably exaggerates differences between layers. The slab's free faces can set its gap. The melt's height is fixed by an assumed volume for each oxide, which the added thickness mostly repeats.", "note": "This is one small glass. Its step scatters from glass to glass by 0.6 to 1.2 V, depending on the layer, so only the mean of many is a prediction. A state's shares are as the DFT code divides it among the atoms, and another division would give other shares.", "zero_of_the_shifts": "The blank only adds HfO₂ to HfO₂, which should shift nothing, yet its vacuum step lies 0.26 ± 0.05 V from that of the stack with no layer, for an unknown cause. So the zero of these shifts is unsure by about that much, and those from the blank were mostly more negative than the measured ones. This layer's mean shift is negative from the blank and positive from the stack with no layer, so the calculation doesn't show which way it moves a threshold.", "threshold_shift_of_all_cells_V": {"mean": -0.036, "standard_error": 0.068, "cells": 126, "mean_from_the_stack_with_no_layer": 0.229}, "r2SCAN": {"vacuum_step_hafnia_less_silica_eV": -1.378, "slab_gap_eV": 3.33, "highest_filled_state_shares": {"O": 0.95, "Si": 0.0, "Hf": 0.05, "Nb": 0.0, "In": 0.0}, "lowest_empty_state_shares": {"O": 0.35, "Si": 0.0, "Hf": 0.05, "Nb": 0.57, "In": 0.02}, "threshold_shift_V": -0.267, "largest_force_left_eV_per_angstrom": 0.239, "dopants": {"In": {"effective_coordination_number": 4.98, "oxygen_bond_angstrom": 2.135, "share_of_its_oxygens_on_Si": 0.45, "share_of_its_oxygens_on_Hf": 0.7}, "Nb": {"effective_coordination_number": 5.56, "oxygen_bond_angstrom": 1.975, "share_of_its_oxygens_on_Si": 0.05, "share_of_its_oxygens_on_Hf": 0.84}}, "Si_O_Si_bridges": 43, "oxygens_on_one_Si": 10, "O_O_bonds": 0}, "structure_from_the_learned_potentials": {"cell_angstrom": [10.5, 10.5, 30.0], "elements": "O O O O O O Si Si Si O O O Si O Si Si Si Si O O O O O Si O O O Si O O Si O O O Si O O O Si O O Si O O O O O Si Si O Si O O O O O Si O O Si O Si O Si Si Si O O Si O O O O Hf Hf O Hf Hf O O Hf O O O Hf O O O O O O O Hf O Hf O O O O O Hf Hf O O O Hf Hf Hf O Hf O Hf O O O Hf O Hf O O O O O Hf O O O O O Hf O O Hf O Hf O O O Hf O O Hf Hf O Nb In O O O O In O In In O O O O O O O Nb O O Nb O Nb O", "tags": "110011000000110100011000011101011011011011000001000010111000010101010111122221121222212121222121212221222112111121121212212111122212111111112212111111111111111111111111", "positions_angstrom": [[2.161, 9.558, 11.845], [3.408, 5.695, 11.204], [2.245, 6.961, 6.264], [9.739, 0.756, 5.477], [0.418, 2.42, 11.59], [6.703, 10.257, 10.81], [4.377, 3.445, 7.045], [8.325, 4.834, 6.826], [2.793, 5.748, 7.192], [3.972, 4.904, 6.413], [1.731, 2.239, 9.116], [9.006, 8.667, 5.805], [4.633, 10.23, 13.777], [4.478, 9.065, 12.692], [6.05, 4.673, 9.054], [7.194, 0.414, 12.233], [5.438, 9.182, 6.882], [8.047, 7.608, 6.602], [8.058, 1.578, 7.248], [3.003, 2.468, 11.296], [3.94, 8.071, 10.413], [2.16, 9.079, 8.015], [0.265, 2.458, 7.054], [9.608, 6.411, 8.837], [4.755, 3.789, 8.606], [6.656, 3.871, 10.333], [2.051, 1.737, 20.646], [0.86, 8.671, 11.499], [3.973, 8.956, 6.206], [1.572, 0.013, 17.135], [6.451, 1.424, 7.126], [7.363, 1.991, 11.958], [2.54, 3.263, 13.721], [10.213, 9.863, 7.684], [8.071, 4.577, 14.21], [1.402, 4.466, 10.339], [1.187, 9.284, 5.607], [5.58, 6.094, 9.674], [3.612, 2.497, 12.791], [9.506, 5.06, 7.938], [9.268, 6.142, 10.401], [1.779, 5.62, 11.409], [5.422, 9.258, 8.525], [1.712, 4.614, 7.664], [3.032, 2.526, 6.932], [6.487, 8.022, 6.475], [5.645, 2.652, 6.414], [4.057, 6.556, 9.955], [9.346, 2.083, 6.388], [3.34, 6.514, 8.505], [2.411, 8.58, 6.479], [6.914, 4.845, 7.673], [6.169, 0.274, 13.558], [8.411, 7.38, 8.211], [0.331, 9.398, 10.146], [8.524, 10.306, 12.848], [1.607, 2.863, 10.584], [0.404, 7.352, 8.608], [8.251, 6.157, 5.889], [1.647, 2.975, 7.686], [6.047, 0.08, 6.322], [3.668, 9.341, 11.318], [5.942, 1.275, 8.659], [6.531, 3.364, 11.862], [10.173, 9.781, 6.064], [5.604, 10.479, 9.596], [8.738, 3.546, 5.904], [4.217, 0.101, 10.45], [0.667, 8.96, 8.628], [5.087, 3.143, 12.571], [1.327, 7.15, 11.09], [3.706, 1.002, 13.459], [0.257, 1.43, 18.959], [2.121, 4.554, 22.99], [9.118, 4.548, 22.996], [0.37, 0.413, 22.699], [0.375, 7.138, 24.092], [7.367, 8.176, 20.324], [7.23, 4.37, 15.593], [7.372, 5.663, 22.712], [0.58, 2.922, 13.472], [7.372, 0.414, 22.705], [5.624, 5.994, 24.523], [0.354, 3.134, 22.508], [3.871, 1.885, 24.091], [9.206, 7.043, 20.341], [2.12, 0.745, 24.508], [5.83, 4.409, 20.852], [5.618, 3.182, 24.476], [2.728, 8.908, 18.496], [2.13, 8.438, 24.455], [3.888, 8.387, 22.503], [0.366, 1.886, 24.09], [10.478, 9.407, 18.813], [3.879, 7.14, 24.091], [9.13, 1.704, 20.874], [9.125, 8.435, 24.468], [3.987, 10.447, 19.765], [2.125, 5.998, 24.514], [2.113, 3.184, 24.458], [5.625, 9.8, 22.987], [0.497, 8.131, 20.375], [9.121, 0.74, 24.516], [3.874, 0.414, 22.697], [5.629, 8.436, 24.466], [9.183, 5.643, 18.862], [7.441, 3.028, 20.404], [5.624, 4.549, 22.999], [2.491, 7.786, 16.172], [3.726, 2.873, 20.309], [2.25, 7.07, 20.596], [9.424, 10.313, 14.61], [5.616, 0.739, 24.514], [3.227, 1.884, 18.484], [7.228, 6.848, 18.642], [7.369, 1.886, 24.098], [9.097, 6.1, 16.959], [9.12, 9.799, 22.989], [5.838, 1.38, 17.19], [9.128, 5.992, 24.52], [3.879, 3.135, 22.51], [1.933, 9.602, 20.821], [3.876, 5.662, 22.706], [5.855, 0.368, 19.045], [9.144, 9.548, 20.91], [5.545, 7.107, 20.567], [5.63, 1.984, 20.255], [9.112, 3.183, 24.474], [7.367, 3.133, 22.513], [2.123, 9.804, 22.983], [10.404, 8.889, 15.734], [0.371, 5.66, 22.706], [3.819, 8.404, 20.302], [3.935, 4.427, 18.978], [0.384, 2.974, 20.413], [9.062, 4.301, 20.764], [7.64, 9.712, 18.914], [7.787, 8.762, 15.557], [5.648, 5.606, 19.241], [5.888, 9.568, 20.81], [0.369, 8.385, 22.506], [7.377, 7.14, 24.098], [7.601, 6.878, 16.021], [7.378, 8.384, 22.508], [2.227, 0.435, 18.987], [2.145, 5.56, 19.116], [2.091, 4.224, 20.857], [8.235, 1.03, 15.751], [7.29, 4.44, 12.805], [7.357, 4.244, 18.631], [6.49, 10.303, 15.995], [0.255, 1.166, 14.281], [7.394, 2.728, 16.894], [9.629, 6.493, 12.384], [9.44, 3.772, 14.211], [8.366, 6.223, 14.166], [0.855, 5.241, 12.724], [5.53, 6.91, 16.171], [5.348, 9.295, 17.739], [10.327, 8.429, 12.714], [7.852, 1.68, 18.793], [4.23, 8.023, 16.91], [0.329, 4.373, 18.883], [4.105, 6.893, 18.486], [9.21, 0.374, 19.476], [0.674, 7.028, 18.464], [1.059, 8.707, 17.141], [4.603, 9.618, 15.276]]}, "structure_after_r2SCAN": {"cell_angstrom": [10.5, 10.5, 30.0], "elements": "O O O O O O Si Si Si O O O Si O Si Si Si Si O O O O O Si O O O Si O O Si O O O Si O O O Si O O Si O O O O O Si Si O Si O O O O O Si O O Si O Si O Si Si Si O O Si O O O O Hf Hf O Hf Hf O O Hf O O O Hf O O O O O O O Hf O Hf O O O O O Hf Hf O O O Hf Hf Hf O Hf O Hf O O O Hf O Hf O O O O O Hf O O O O O Hf O O Hf O Hf O O O Hf O O Hf Hf O Nb In O O O O In O In In O O O O O O O Nb O O Nb O Nb O", "tags": "110011000000110100011000011101011011011011000001000010111000010101010111122221121222212121222121212221222112111121121212212111122212111111112212111111111111111111111111", "positions_angstrom": [[2.365, 9.59, 11.859], [3.57, 5.754, 11.218], [2.245, 6.961, 6.264], [9.739, 0.756, 5.477], [0.677, 2.526, 11.63], [6.983, 10.206, 10.619], [4.377, 3.445, 7.045], [8.325, 4.834, 6.826], [2.793, 5.748, 7.192], [3.972, 4.904, 6.413], [1.731, 2.239, 9.116], [9.006, 8.667, 5.805], [5.104, 10.347, 13.635], [4.72, 9.083, 12.72], [6.05, 4.673, 9.054], [7.608, 0.442, 11.946], [5.438, 9.182, 6.882], [8.047, 7.608, 6.602], [8.058, 1.578, 7.248], [3.266, 2.553, 11.203], [4.035, 8.109, 10.41], [2.16, 9.079, 8.015], [0.265, 2.458, 7.054], [9.608, 6.411, 8.837], [4.755, 3.789, 8.606], [6.81, 3.977, 10.281], [3.123, 2.211, 20.237], [1.084, 8.717, 11.464], [3.973, 8.956, 6.206], [2.506, 0.379, 16.764], [6.451, 1.424, 7.126], [7.593, 2.018, 11.671], [2.886, 3.34, 13.641], [10.213, 9.863, 7.684], [8.438, 4.674, 14.168], [1.603, 4.518, 10.303], [1.187, 9.284, 5.607], [5.631, 6.131, 9.611], [3.941, 2.596, 12.682], [9.506, 5.06, 7.938], [9.315, 6.136, 10.395], [1.958, 5.644, 11.401], [5.422, 9.258, 8.525], [1.712, 4.614, 7.664], [3.032, 2.526, 6.932], [6.487, 8.022, 6.475], [5.645, 2.652, 6.414], [4.129, 6.602, 9.917], [9.346, 2.083, 6.388], [3.34, 6.514, 8.505], [2.411, 8.58, 6.479], [6.914, 4.845, 7.673], [6.652, 0.241, 13.299], [8.411, 7.38, 8.211], [0.463, 9.43, 10.158], [9.018, 10.452, 12.441], [1.818, 2.918, 10.563], [0.404, 7.352, 8.608], [8.251, 6.157, 5.889], [1.647, 2.975, 7.686], [6.047, 0.08, 6.322], [3.88, 9.358, 11.368], [5.942, 1.275, 8.659], [6.834, 3.419, 11.784], [10.173, 9.781, 6.064], [5.741, 10.459, 9.574], [8.738, 3.546, 5.904], [4.449, 0.126, 10.547], [0.667, 8.96, 8.628], [5.394, 3.293, 12.504], [1.443, 7.166, 11.063], [4.169, 1.108, 13.324], [1.331, 1.81, 18.625], [3.123, 5.018, 22.61], [10.12, 5.012, 22.616], [1.371, 0.877, 22.319], [1.376, 7.602, 23.712], [8.344, 8.674, 19.907], [7.638, 4.581, 15.573], [8.374, 6.127, 22.332], [0.93, 2.999, 13.494], [8.374, 0.878, 22.326], [6.626, 6.458, 24.143], [1.356, 3.598, 22.128], [4.872, 2.349, 23.711], [10.105, 7.488, 19.956], [3.121, 1.209, 24.129], [6.703, 4.797, 20.5], [6.62, 3.646, 24.096], [3.638, 9.3, 18.153], [3.131, 8.902, 24.075], [4.89, 8.851, 22.123], [1.367, 2.35, 23.711], [11.335, 9.81, 18.412], [4.881, 7.604, 23.711], [10.105, 2.132, 20.488], [10.127, 8.899, 24.089], [4.914, 10.741, 19.556], [3.127, 6.462, 24.135], [3.115, 3.648, 24.078], [6.626, 10.263, 22.607], [1.406, 8.586, 20.019], [10.123, 1.204, 24.136], [4.876, 0.878, 22.317], [6.631, 8.9, 24.086], [10.217, 6.01, 18.536], [8.448, 3.51, 20.016], [6.626, 5.013, 22.619], [3.3, 8.025, 15.914], [4.804, 3.337, 19.96], [3.149, 7.51, 20.3], [10.059, 10.197, 14.158], [6.618, 1.203, 24.134], [4.45, 2.117, 18.141], [8.134, 7.416, 18.123], [8.37, 2.35, 23.718], [9.984, 6.224, 16.599], [10.122, 10.263, 22.609], [6.823, 1.635, 16.835], [10.129, 6.456, 24.14], [4.88, 3.599, 22.13], [2.809, 10.077, 20.42], [4.878, 6.126, 22.326], [6.647, 0.755, 18.685], [10.109, 10.013, 20.516], [6.584, 7.534, 20.201], [6.696, 2.391, 19.855], [10.114, 3.647, 24.094], [8.368, 3.596, 22.133], [3.124, 10.267, 22.603], [11.199, 9.081, 15.472], [1.373, 6.124, 22.326], [4.762, 8.735, 19.976], [4.931, 4.801, 18.573], [1.415, 3.384, 20.048], [10.129, 4.723, 20.413], [8.563, 10.306, 18.526], [8.541, 8.877, 15.2], [6.601, 6.026, 18.892], [6.908, 10.021, 20.459], [1.37, 8.849, 22.126], [8.379, 7.603, 23.718], [8.357, 7.099, 15.997], [8.38, 8.848, 22.128], [3.229, 0.827, 18.633], [3.125, 5.998, 18.777], [3.109, 4.675, 20.49], [8.978, 1.017, 15.278], [7.73, 4.372, 12.75], [8.34, 4.893, 18.506], [7.247, 10.439, 15.7], [0.852, 1.143, 14.024], [8.471, 2.795, 16.323], [9.867, 6.561, 12.275], [9.726, 3.7, 14.407], [8.797, 6.271, 14.019], [1.056, 5.267, 12.713], [6.27, 7.135, 16.001], [6.233, 9.555, 17.498], [10.61, 8.501, 12.739], [9.097, 2.362, 18.273], [5.008, 8.333, 16.649], [1.358, 4.755, 18.514], [4.943, 7.266, 18.307], [10.18, 0.855, 19.058], [1.576, 7.425, 18.159], [1.916, 9.099, 16.812], [5.232, 9.87, 15.177]]}, "run_times": ["melt and quench of 2 cells with the learned potential PET-MAD, 64 runs (168 atoms): 4,223 to 6,777 s each on 4 vCPUs (AMD EPYC).", "r²SCAN relaxation, 127 runs (168 atoms): 143 to 1,041 s each on 16 vCPUs (AMD EPYC, Intel Xeon).", "HSE06 single point, 4 runs (168 atoms): 606 to 761 s each on 16 vCPUs (AMD EPYC, Intel Xeon)."]}